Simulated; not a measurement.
{"formula": "KTlO", "space_group": "C2/m", "property": "Bader charges", "method": {"name": "r²SCAN, with Bader's analysis of the density", "program": "our DFT code", "known_error": "In our tests on over 100 crystals, our DFT code's and VASP's mean charges of an element differed by 0.01 e in the median, and by about 0.3 e at most, in perchlorates, where our DFT code's match a calculation with all the electrons."}, "notes": ["A Bader charge is not an oxidation state: in a salt it's usually smaller, and in an alloy it also counts how the atoms share the space.", "Our own script averages the atoms' charges, and gives any maximum of the density on a bond between two like atoms of a non-metal or metalloid to those atoms.", "The values leave out spin–orbit coupling.", "The remaining notes are on the crystal's structure and ground state.", "The gap in r²SCAN is typically 20 to 30% too narrow, by our tests."], "structure": {"cell": {"a": 12.985, "b": 3.622, "c": 6.254, "beta": 106.86}, "sites": [["K", "4i", 0.1299, 0, 0.3473], ["Tl", "4i", 0.3621, 0, 0.1519], ["O", "4i", 0.2503, 0, 0.7837]], "relaxed_in": "r²SCAN", "starting_structure": "a measured one from the Crystallography Open Database"}, "values": {"mean_charges_e": {"K": 0.8, "Tl": 0.45, "O": -1.25}, "mean_basin_volumes_Å3": {"K": 21.0, "Tl": 34.0, "O": 15.4}}, "ground_state": {"method": "r²SCAN", "program": "our DFT code", "energy_above_hull_meV_per_atom": 0, "magnetic_order": "none"}, "run_times": {"this_property": ["Our DFT code, r²SCAN single point with Bader charges (6 atoms, 288 k-points): 13 s on 4 vCPUs (AMD EPYC)."]}}